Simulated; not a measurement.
{"formula": "Cs2CaRuH6", "space_group": "P-3m1", "property": "orbital make-up of the electronic states", "method": {"name": "r²SCAN, with Löwdin's projections of the states", "program": "our DFT code", "known_error": "In our tests on 61 crystals, our DFT code and VASP agreed within 0.05 eV on a centre and 1 point on a share nine times in ten, but another choice of orbitals often changes a share by 10 to 60% of itself, and typically moves a centre by 0.1 eV, or by 0.3 for an early metal's d and 0.7 for a metal's p."}, "notes": ["Our DFT code projects the states on free atoms' orbitals, made orthogonal by Löwdin's method, and our own script averages over energy, so counts and shares are approximate.", "A shell's centre is the mean energy of the middle 80% of its filled states, over all its element's atoms, and its marks are the means around their 10% and 90% points. Its count includes its share of the bonds, so a formally empty shell has one too.", "Energies are from the valence-band top, and states are counted down to −12 eV, or −17 for Cs 5p. A shell may have gaps between its marks, so its centre is a mean and needn't be a level. Weight in a distant band can pull a mark far out, and the centre too.", "The shares of the highest filled and the lowest empty state are means over any states that are degenerate with them. Those within 0.3 eV can differ, since a flatter band nearby can outweigh that state.", "The empty d shell of Ca is projected on for the shares, and not for the counts.", "The empty d shell of Cs isn't projected on, so the other atoms' shares take in part of that weight.", "The d shell of Ca is wide enough to take in part of the neighbours' states, so its weight in the filled states can be too high.", "These states are calculated without spin–orbit coupling, which would split Cs 5p.", "The remaining notes are on the crystal's structure and ground state.", "The gap in r²SCAN is typically 20 to 30% too narrow, by our tests."], "caution": "Some of these results are doubtful; see the notes after them.", "values": {"filled_shells": {"Cs 5p": {"electrons_per_atom": 6.0, "centre_eV": -9.11, "lower_mark_eV": -9.4, "upper_mark_eV": -8.8}, "Ru 4d": {"electrons_per_atom": 7.7, "centre_eV": -1.02, "lower_mark_eV": -4.0, "upper_mark_eV": -0.1}, "H 1s": {"electrons_per_atom": 1.4, "centre_eV": -2.98, "lower_mark_eV": -4.7, "upper_mark_eV": -2.0}}, "shares_within_0.3_eV_of_the_valence_band_top_percent": {"Ru 4d": 94, "Ca 3d": 3, "H 1s": 1, "the rest": 3}, "shares_within_0.3_eV_of_the_conduction_band_bottom_percent": {"Ca 3d": 24, "H 1s": 6, "Ru 4d": 3, "the rest": 66}, "shares_of_the_highest_filled_state_percent": {"Ru 4d": 98, "the rest": 2}, "shares_of_the_lowest_empty_state_percent": {"Ca 3d": 23, "H 1s": 4, "Ru 4d": 4, "the rest": 70}}, "structure": {"cell": {"a": 6.556, "c": 5.551}, "sites": [["Cs", "2d", "1/3", "2/3", 0.3371], ["Ca", "1a", 0, 0, 0], ["Ru", "1b", 0, 0, 0.5], ["H", "6i", 0.1268, 0.8732, 0.6782]], "relaxed_in": "r²SCAN", "starting_structure": "a calculated one from the Alexandria database"}, "ground_state": {"method": "r²SCAN", "program": "our DFT code", "energy_above_hull_meV_per_atom": 68, "magnetic_order": "none"}, "notes_on_the_results": {"notes": ["The highest energy at which Cs 5p holds most of the states is −8.74 eV, and the next band begins 3.25 eV above that.", "The rest of the states lies in shells that aren't named, such as most elements' outer s, or in no orbital, as between the atoms. At the conduction-band bottom it is so large that the named shells are a poor description. Most metals' empty p shells aren't projected on, so their neighbours' counts and shares take in part of that weight."]}, "run_times": {"this_property": ["Our DFT code, r²SCAN single point with density of states, 2 runs (10 atoms, 5×5×5 k-mesh, 10×10×10 k-mesh for the density of states): 8 to 12 s each on 16 vCPUs (Intel Xeon).", "Of these, the runs added for the analysis of the shells (methods run: r²SCAN) used 2.1 vCPU-minutes.", "Of these, the runs added for the analysis of the band edges (methods run: r²SCAN) used 3.2 vCPU-minutes.", "A calculation may also rest on runs that weren't added for it."]}}